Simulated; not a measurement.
{"formula": "Ti5Al", "space_group": "P-62m", "property": "Bader charges", "method": {"name": "r²SCAN, with Bader's analysis of the density", "program": "our DFT code", "known_error": "In our tests on over 100 crystals, our DFT code's and VASP's mean charges of an element differed by 0.01 e in the median, and by about 0.3 e at most, in perchlorates, where our DFT code's match a calculation with all the electrons."}, "notes": ["A Bader charge is not an oxidation state: in a salt it's usually smaller, and in an alloy it also counts how the atoms share the space.", "Our own script averages the atoms' charges, and gives any maximum of the density on a bond between two like atoms of a non-metal or metalloid to those atoms.", "Electrons between the atoms, as in an electride, count as an atom's unless the density has a maximum there."], "structure": {"cell": {"a": 5.027, "c": 4.632}, "sites": [["Ti", "2c", "1/3", "2/3", 0], ["Ti", "3g", 0.3202, 0, 0.5], ["Al", "1a", 0, 0, 0]], "relaxed_in": "r²SCAN", "starting_structure": "a calculated one from the Open Quantum Materials Database"}, "values": {"mean_charges_e": {"Ti": 0.24, "Al": -1.17}, "mean_basin_volumes_Å3": {"Ti": 16.0, "Al": 21.3}, "electrons_outside_the_atoms_per_formula_unit": 0.02}, "ground_state": {"method": "r²SCAN", "program": "our DFT code", "energy_above_hull_meV_per_atom": 38, "magnetic_order": "none"}, "notes_on_the_results": {"notes": ["The density has maxima away from the nuclei, whose 0.02 electrons per formula unit belong to no atom."]}, "run_times": {"this_property": ["Our DFT code, r²SCAN single point with Bader charges (6 atoms, 1,100 k-points): 26 s on 4 vCPUs (AMD EPYC)."]}}